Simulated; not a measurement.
{"formula": "Sr2HfO4", "space_group": "Pbam", "property": "band gap", "method": {"name": "HSE06, without phonons or spin–orbit coupling, but for the values that name the coupling", "program": "dft"}, "notes": ["The change that spin–orbit coupling makes to the gap is from HSE06 made self-consistent with it."], "caution": "The crystal's structure or ground state is in some doubt; see the notes after the results.", "values": {"band_gap_eV": 5.0, "gap_type": "direct", "valence_top_at": "Γ", "conduction_bottom_at": "Γ", "least_direct_gap_eV": 5.0, "band_gap_with_spin_orbit_eV": 5.0, "least_direct_gap_with_spin_orbit_eV": 5.0}, "structure": {"cell": {"a": 6.047, "b": 10.249, "c": 3.352}, "sites": [["Sr", "4g", 0.0665, 0.3204, 0], ["Hf", "2b", 0, 0, 0.5], ["O", "4g", 0.2129, 0.0461, 0], ["O", "4h", 0.1314, 0.8149, 0.5]], "relaxed_in": "r²SCAN", "starting_structure": "a calculated one from the Materials Project"}, "ground_state": {"method": "r²SCAN", "program": "dft", "energy_above_hull_meV_per_atom": 47, "band_gap_eV": 3.96, "band_gap_with_spin_orbit_eV": 3.96, "magnetic_order": "none"}, "notes_on_the_results": {"notes": ["The remaining notes are on the crystal's structure and ground state.", "Another structure of this formula, one from the Materials Project in space group P4_2/ncm, lies 36 meV per atom below the crystal."], "on_the_method": {"known_error": "In our tests on crystals other than halides to which it gave 4 to 6 eV, HSE06 missed 14 measured band gaps by 0.4 eV on average, nearly always too narrow, and 28 edges of absorption by as much, either way."}}, "run_times": {"this_property": ["HSE06 single point with band energies (14 atoms, 30 k-points, bands at 6 k-points): 19 s on 16 vCPUs (AMD EPYC).", "HSE06 single point (14 atoms, 30 k-points): 13 s on 16 vCPUs (AMD EPYC).", "HSE06+SOC single point (14 atoms, 30 k-points): 84 s on 16 vCPUs (AMD EPYC).", "Together these used 31 vCPU-minutes."]}}